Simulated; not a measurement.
{"formula": "SiS2", "space_group": "P2_1/c", "property": "point defect", "of": {"defect": "Cl on S's site", "site": ["S", "4e", 0.4054, 0.1372, 0.5843]}, "method": {"name": "HSE06 supercell at one k-point, with the atoms held where r²SCAN left them after a search in PBEsol, and corrected for its size", "program": "VASP 6.6.1, with our DFT code for the band gap and the permittivities, and pydefect 0.10.1 for the correction"}, "notes": ["Only the nearest neighbours are listed, so longer bonds may be left out.", "The remaining notes are on the crystal's structure and ground state.", "The gap in r²SCAN is typically 20 to 30% too narrow, by our tests."], "caution": "Some of these results are doubtful; see the notes after them.", "values": {"host_band_gap_eV": 3.86, "stable_charges": [1, 0, -1], "transition_levels": [{"charges": "+1/0", "above_valence_band_eV": 2.54, "below_conduction_band_eV": 1.32}, {"charges": "0/-1", "above_valence_band_eV": 2.94, "below_conduction_band_eV": 0.92}]}, "structure": {"cell": {"a": 7.39, "b": 7.52, "c": 15.081, "beta": 101.89}, "sites": [["Si", "4e", 0.0591, 0.1406, 0.3365], ["Si", "4e", 0.1966, 0.1294, 0.6645], ["Si", "4e", 0.3653, 0.1295, 0.0009], ["S", "4e", 0.0863, 0.611, 0.9036], ["S", "4e", 0.0894, 0.1276, 0.921], ["S", "4e", 0.2242, 0.6228, 0.2308], ["S", "4e", 0.2554, 0.1409, 0.2495], ["S", "4e", 0.4054, 0.1372, 0.5843], ["S", "4e", 0.4143, 0.6184, 0.5713]], "relaxed_in": "r²SCAN", "starting_structure": "a calculated one from the Materials Project"}, "ground_state": {"method": "r²SCAN", "program": "our DFT code", "energy_above_hull_meV_per_atom": 18, "magnetic_order": "none"}, "notes_on_the_results": {"notes": ["Charges from +1 to −1 were calculated, in a supercell of 72 atoms whose images lie 10.5 Å apart. There, at one mean-value k-point, away from Γ, VASP relaxed 14 defect structures with PBEsol, and then, with r²SCAN, the best at each charge that the defect held. A relaxation stops, often at its first step in the second functional, once it is predicted to gain under 4 meV more in the first or 8 meV in the second, and that gain is counted. One that runs out of steps may have up to 50 meV left. The size correction (after Kumagai and Oba) uses a static permittivity of 5.5 to 6.4 by axis. Of three sites it is on the one that is lowest at a charge of +1, by 0.08 and 0.09 eV in PBEsol. Its other charges were started only there, and on another site its levels may differ. Of the six sites that S has, only three were calculated.", "VASP then ran HSE06 on three of the defect's structures and on the perfect cell, with the atoms held. Those are the states that were stable in r²SCAN or might become so, and the hybrid hasn't tested any other charge. The valence-band top is the perfect cell's highest level, moved by r²SCAN's step from its k-point to the true top, and the gap of 3.9 eV is HSE06's by our DFT code.", "As the Fermi level rises through the gap, the defect's charge goes from +1 to 0, then −1. (+1/0) lies 2.54 eV above the valence-band top and 1.32 eV below the conduction-band bottom. (0/−1) lies 2.94 eV above the valence-band top and 0.92 eV below the conduction-band bottom.", "Counting from the valence-band top, the study from r²SCAN's energies, in the same gap, has (+1/0) at 2.51 eV; (0/−1) at 2.94 eV.", "At a charge of +1, it has 2 Si at 2.28 Å, where S had 2 Si at 2.15 Å. At a charge of 0, with one unpaired electron and 52% of the atoms' spin on one Si, it has 1 Si at 2.05 Å, where S had 2 Si at 2.15 Å (of which 1 Si is now 3.05 Å away), and lies 0.7 Å off the site. At a charge of −1, it has 1 Si at 2.14 Å, where S had 2 Si at 2.15 Å (of which 1 Si is now 2.97 Å away), and lies 0.9 Å off the site.", "HSE06 often makes so wide a gap too narrow, by a few tenths of an eV or, in the widest, by over 2 eV, so levels may lie further from one edge or both than is given, and one just inside the true gap may be missed.", "The remaining notes are on the crystal's structure and ground state.", "The crystal lies 18 meV per atom above another structure of this formula, one built by analogy with a form of GeS₂, in space group P2_1/c too, whose strongest bonds, judged by their lengths, form layers.", "Another structure of this formula, a measured one (COD 1010272) in space group Ibam, whose strongest bonds, judged by their lengths, form chains, lies 16 meV per atom below the crystal."], "on_the_method": {"known_error": "Twenty donors' levels were 0.13 eV from measured ones on average, but the eight deeper than 0.1 eV were 0.3 off and the worst 1.2."}}, "run_times": {"this_property": ["Our DFT code, r²SCAN single point (36 atoms, 12 k-points): 10 s on 4 vCPUs (AMD EPYC).", "Our DFT code, HSE06 single point with band energies (36 atoms, 9 k-points, bands at 1 k-point): 1.7 min on 32 vCPUs (AMD EPYC).", "Our DFT code, r²SCAN single point with band energies (36 atoms, 24 k-points, bands at 4 k-points): 14 s on 16 vCPUs (AMD EPYC).", "Our DFT code, r²SCAN DFPT Γ-point phonons, permittivity and Born charges with their ground state (36 atoms, 12 k-points, further k-points of its own for the field's response): 2.0 min on 16 vCPUs (AMD EPYC).", "pydefect, finite-size charge corrections, 15 runs: 2 to 3 s each on 4 vCPUs (AMD EPYC), summing to 37 s.", "Its runs, timed or not, include those on the perfect crystal, and the semilocal search for the defect's structures."]}}